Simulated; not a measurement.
{"step": "iPr-amd* + O* → CH3CH(CH2)NC(CH3)NCH(CH3)CH3* + OH*", "abbreviations": {"iPr-amd": "N,N'-diisopropylacetamidinate, C8H17N2"}, "face": "Co(0001)", "about": "Part of a network of reactions for the thermal atomic layer deposition of Co on itself. The slab was cut from the crystal at rev-vdW-DF2's lattice (a = 2.478, c = 4.003 Å), and is 6.0 Å thick, with its lowest 50% of atoms held. It's a magnet in rev-vdW-DF2, with up to 1.7 μB on an atom, and the learned potentials that proposed its structures take no spin. In rev-vdW-DF2's tests of this slab with Cl, CO and an adatom, a finer k-mesh than the energies' moved an energy of adsorption by up to 0.02 eV (1.2%), a wider cell (where the site was the same) by 0.01 eV (0.7%), and more held layers by 0.02 eV (0.9%), where the percentages are of those energies' mean size. r²SCAN+rVV10 makes the clean slab a stronger magnet than rev-vdW-DF2 does (1.80 μB an atom against 1.67), and can stand apart on it: counted from CH₄ and H₂, it puts a C atom 0.67 eV higher, against at most 0.13 on the pure metals without spin.", "method": "Plane-wave PAW DFT in our DFT code. rev-vdW-DF2 made the structures and vibrations, from starts that learned potentials proposed, and r²SCAN+rVV10, optB88-vdW and RPBE are single points on those structures. optB88-vdW is close kin to rev-vdW-DF2, so their agreement shows little, and RPBE has no dispersion, so it binds large fragments too weakly. A star marks what is adsorbed. Each fragment is alone in its cell on a clean face, where a film that grows is crowded and rough. Energies are electronic, with no zero-point energy unless they say so. The slab is Co100, with its lowest 50 atoms held, in a cell of 1.33 nm² by 25 Å, with a dipole correction. Its k-mesh is 2×2 shifted for structures and 2×2 shifted for energies, which are extrapolated from a Gaussian smearing of 0.2 eV. Each energy had a search for lower electronic states. rev-vdW-DF2's also tested for a magnet, and the other methods have spin only where it found one. Wavenumbers are with the slab held still, so by the reduced mass the stretch of a bond to one of its atoms is too low, by up to about half where that atom is much the lighter. Reactants and products are each at their lowest found, and apart, from runs that aren't among those timed here. Atoms count as bonded within 1.22 times the sum of their covalent radii plus 0.1 Å, and hollows of different stacking aren't told apart.", "search": "The learned potential PET-MAD began 18 scans and 40 guesses with the bonds half made, and refined the lowest, which it also tried at 24 other places. Another learned potential climbed from 32 copies of the lowest tops. DFT tried 3 of the lowest paths, and a lower one may exist. Moves between sites and conformers are taken to be faster than the step. One calculator jumped between all these structures, which is the likely cause of any warning on its trajectory's energy.", "known_errors": ["Against 15 barriers of small molecules on Ru, Rh, Ir and NiAl, derived from measurements (three are those of functionals that match molecular beams, one of them RPBE), the mean absolute error was 0.41 eV (46% of the mean size) in rev-vdW-DF2, 0.50 (55%) in r²SCAN+rVV10, 0.35 (39%) in optB88-vdW and 0.16 (18%) in RPBE. On average rev-vdW-DF2 put the 7 from the gas 0.56 eV (77%) too low, the 5 splittings on the surface 0.29 eV (31%) too low and the 3 recombinations 0.28 eV (22%) too high. In rev-vdW-DF2, 29 differences between them of over 0.2 eV (0.87 on average) were 58% off, and 86% had the right sign. So rev-vdW-DF2 missed our pass mark (0.2 eV and 25%, with differences under 50% off and 85% right in sign). RPBE met it. Trends between faces are barely tested. No measured case had a halogen, a precursor or a large ligand, or was on Mo or a silicide.", "A random 162 steps were searched again on PET-MAD alone, about three times as hard and from another seed. In rev-vdW-DF2 its top was over 0.1 eV lower (about 14% of a typical barrier) in 24, and that much higher in 11. Only 10 of the lower ones were converged saddles that lead to the products, and those were at most 0.5 eV lower.", "As a test of the program alone, VASP made r²SCAN+rVV10 single points on the same structures for 1099 steps of smaller fragments without spin. Its barriers differed from our DFT code's by a mean 0.004 eV (0.6% of their mean size), and by at most 0.03."], "outcome": "The top is a saddle that was converged on DFT's forces, with a negative curvature along its mode. DFT relaxations from its two sides gave the structures before and after it. Those could stop at 0.05 eV/Å, so either may be a shelf and no true minimum.", "top_above_the_reactants_eV": {"rev-vdW-DF2": 1.46, "r²SCAN+rVV10": 1.28, "optB88-vdW": 1.61, "RPBE": 1.95, "range": "0.67 eV, 43% of their mean size (0.33 eV without RPBE)"}, "reaction_energy_eV": {"rev-vdW-DF2": 0.13, "r²SCAN+rVV10": -0.17, "optB88-vdW": 0.3, "RPBE": 0.6, "range": "0.77 eV, 257% of their mean size (0.47 eV without RPBE)", "signs": "differ"}, "rates": {"about": "By transition-state theory, at kT/h over the highest in free energy of the top and the two sides, with no tunnelling, diffusion or count of equivalent paths. Where two fragments meet, a constant is per site, and is to be multiplied by both coverages. The adsorbate's atoms vibrate harmonically on a rigid slab, with imaginary modes and those under 50 cm⁻¹ raised to that, which understates the entropy of what is loosely bound.", "°C": [200, 300, 400], "forward": {"rev-vdW-DF2_zero_point_change_to_the_top_eV": -0.21, "rev-vdW-DF2_prefactor_over_the_top_at_300_°C_per_s": "7.5e+11", "log10_rate_constant_per_s": {"rev-vdW-DF2": [-1.5, 0.8, 2.5], "r²SCAN+rVV10": [0.4, 2.4, 3.9], "optB88-vdW": [-3.1, -0.5, 1.4], "RPBE": [-6.7, -3.4, -1.1], "range": [7.1, 5.8, 5.0], "range_without_RPBE": [3.5, 2.9, 2.5]}}, "backward": {"rev-vdW-DF2_zero_point_change_to_the_top_eV": -0.13, "rev-vdW-DF2_prefactor_over_the_top_at_300_°C_per_s": "5.7e+12", "log10_rate_constant_per_s": {"rev-vdW-DF2": [-0.1, 2.1, 3.7], "r²SCAN+rVV10": [-1.4, 1.1, 2.9], "optB88-vdW": [0.1, 2.3, 3.9], "RPBE": [-0.3, 2.0, 3.6], "range": [1.5, 1.2, 1.0], "range_without_RPBE": [1.5, 1.2, 1.0]}}}, "in_rev-vdW-DF2": {"apart": {"iPr-amd*": "N to 2 Co; H to 1 Co; N to 1 Co", "O*": "O to 3 Co", "CH3CH(CH2)NC(CH3)NCH(CH3)CH3*": "C to 2 Co; N to 2 Co (×2); C to 1 Co", "OH*": "O to 3 Co"}, "along_the_path": {"before": {"eV_against_the_top_on_the_structures_mesh": -1.32, "parting_C9–H11_Å": 1.11, "forming_H11–O28_Å": 2.43, "bonded": "C to 1 Co; N to 2 Co (×2); O to 3 Co"}, "top": {"eV_against_the_top_on_the_structures_mesh": 0.0, "parting_C9–H11_Å": 1.51, "forming_H11–O28_Å": 1.19, "bonded": "C to 1 Co (×2); N to 2 Co (×2); O to 3 Co"}, "after": {"eV_against_the_top_on_the_structures_mesh": -0.8, "parting_C9–H11_Å": 3.81, "forming_H11–O28_Å": 0.97, "bonded": "C to 1 Co; N to 2 Co (×2); C to 2 Co; O to 3 Co"}}, "at_the_top": {"bonds_to_the_slab_Å": {"C5–Co(s)": [2.12], "N6–Co(s)": [2.06, 2.07], "C9–Co(s)": [2.19], "N17–Co(s)": [1.97, 1.99], "O28–Co(s)": [1.95, 1.96, 2.0]}, "own_bonds_Å": {"C1–C5": 1.52, "C5–N6": 1.38, "N6–C7": 1.5, "C7–C9": 1.52, "C7–C13": 1.53, "C5–N17": 1.41, "N17–C18": 1.5, "C18–C20": 1.53, "C18–C24": 1.53, "H11–O28": 1.19}, "bader_charge_e": -1.58, "bader_charges_e": {"C1": 0.02, "C5": 0.69, "N6": -1.04, "C7": 0.32, "C9": -0.34, "C13": 0.01, "N17": -1.04, "C18": 0.31, "C20": 0.02, "C24": 0.01, "O28": -1.08}, "work_function_eV": {"clean": 5.22, "with_it": 4.15}, "d_band_centre_of_the_bonded_atoms_when_clean_eV": -1.39, "moment_of_the_cell_μB": {"clean": 165.6, "with_it": 165.04}, "largest_move_of_a_slab_atom_Å": 0.16, "wavenumbers_cm-1": "1386i 78 86 90 111 124 163 174 192 205 220 229 245 257 267 293 301 317 330 370 381 396 409 463 478 499 525 552 609 641 769 783 859 885 893 914 923 931 948 981 995 1017 1089 1098 1108 1120 1137 1143 1197 1230 1249 1271 1281 1321 1341 1346 1348 1349 1363 1408 1418 1421 1425 1428 1431 1436 1443 1454 2691 2867 2911 2917 2921 2924 2932 2933 2986 2992 2996 3003 3010 3015 3022 3036", "structure_Å": "C1 0.00 0.00 3.07; H2 -0.18 -1.08 3.02; H3 -0.95 0.51 2.85; H4 0.31 0.25 4.10; C5 1.04 0.43 2.05; N6 2.15 -0.34 1.80; C7 2.48 -1.40 2.81; H8 1.84 -1.23 3.69; C9 2.24 -2.80 2.27; H10 2.56 -3.55 3.02; H11 3.48 -3.39 1.64; H12 1.16 -2.99 2.17; C13 3.92 -1.16 3.28; H14 4.64 -1.31 2.46; H15 4.17 -1.87 4.08; H16 4.04 -0.14 3.66; N17 1.03 1.77 1.60; C18 1.06 2.86 2.62; H19 1.25 3.79 2.01; C20 2.26 2.70 3.55; H21 2.36 3.57 4.20; H22 3.19 2.59 2.96; H23 2.15 1.81 4.19; C24 -0.24 3.13 3.38; H25 -0.42 2.40 4.19; H26 -0.19 4.13 3.83; H27 -1.10 3.11 2.69; O28 4.52 -3.88 1.30; Co(s) 0.93 -0.47 0.13; Co(s) 3.38 -0.31 0.14; Co(s) 2.16 -2.63 0.09; Co(s) -0.27 1.76 0.09; Co(s) 2.18 1.87 0.00; Co(s) 3.38 -4.78 -0.02; Co(s) 4.69 -2.44 0.00; Co(s) 5.89 -4.66 0.08"}}, "notes": ["Whatever has over nine atoms other than H is in a wider cell than the rest. Each energy is taken against its own cell's clean slab."], "doubts": ["Some of these results are doubtful; see the notes after them."], "notes_on_the_results": {"doubts": ["The top changes the cell's moment by -0.6 μB in rev-vdW-DF2, but by +1.6 in r²SCAN+rVV10, so their magnetic states may differ."]}, "run_times": ["a search for a fragment's poses with the learned potential PET-MAD (127 atoms): 1,775 s on 16 vCPUs (Intel Xeon).", "a search for a step's saddles with the learned potential PET-MAD (128 atoms): 2,885 s on 16 vCPUs (AMD EPYC).", "rev-vdW-DF2 search for a saddle and its ends in our DFT code, with the learned potential PET-MAD choosing the steps, 2 runs (128 atoms): 3,436 to 4,780 s each on 16 vCPUs (AMD EPYC, Intel Xeon).", "rev-vdW-DF2 relaxation of a slab in our DFT code (100 atoms): 225 s on 16 vCPUs (AMD EPYC).", "rev-vdW-DF2 single point on a slab in our DFT code, with a search for lower electronic states, 3 runs (100 to 128 atoms): 509 to 685 s each on 16 vCPUs (AMD EPYC, Intel Xeon).", "r²SCAN+rVV10 single point on a slab in our DFT code, with a search for lower electronic states, 2 runs (100 to 128 atoms): 836 to 1,809 s each on 16 vCPUs (Intel Xeon).", "optB88-vdW single point on a slab in our DFT code, with a search for lower electronic states, 2 runs (100 to 128 atoms): 289 to 493 s each on 16 vCPUs (AMD EPYC, Intel Xeon).", "RPBE single point on a slab in our DFT code, with a search for lower electronic states, 2 runs (100 to 128 atoms): 297 to 441 s each on 16 vCPUs (AMD EPYC, Intel Xeon).", "searches for saddles and their ends with a learned potential, and not DFT (128 atoms): 16 s on one shared H100.", "rev-vdW-DF2 force constants of an adsorbate by finite differences in our DFT code, 5 runs (128 atoms): 1,624 to 3,938 s each on 16 vCPUs (AMD EPYC, Intel Xeon)."]}